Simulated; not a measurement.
{"film": "amorphous InGaZnO₄ of low density (4.75 g/cm³)", "defect": "one added F", "series": "Added F atoms in amorphous InGaZnO₄ of low density (4.75 g/cm³), from site to site", "method": "Plane-wave PAW DFT in our DFT code, at the one k-point (¼, ¼, ¼) and at the film's own fixed lattice. r²SCAN found the structures, with the middle of a smooth cutoff at 330 eV in the searches and then at 540 eV. HSE06, DD-PBE0 and HISS are single points at those structures, at 510 eV. DD-PBE0 has 1/ε∞ = 0.337 of exact exchange, by the film's calculated ε∞, and HISS is a double range-separated hybrid. An even number of electrons was relaxed without spin, and then tested for a lower magnetic state in r²SCAN, but not in the hybrids. \"HSE06, relaxed\" is no single point, but has each structure converged again in HSE06. At each charge DFT relaxed starting structures about the site. Where a first round of those gave a form of the wanted sort, with an even number of electrons, a learned potential proposed more. The lowest form of that sort was taken, which needn't be the lowest in the cell. Where hops were searched, it then settled, step by step, into any lower minimum that it reaches with its charge kept, either over less than 0.2 eV or, if that minimum is no hop away, by a way no higher than its lowest hop. The film wasn't annealed about it. Only the ion F⁻ was searched, between the film's atoms or in the place of an O that it pushes out. The first starts lay within about 3.5 Å of the chosen O, and were followed wherever they relaxed to. A formation energy has the Fermi level at the same method's conduction edge, counts F from ½F₂ at rest, and has Kumagai and Oba's correction for a charge's images. The edges are from a 2×2×2 mesh through Γ. Electrons that spread over more than a quarter of the atoms are the band's, and give no value. Atoms' charges and spins, lengths and harmonic wavenumbers are r²SCAN's, the last with all but the defect's own atoms held. A free energy adds the ideal gases, those atoms' modes and an O₂'s spin states, less the chosen O's three modes for each O of the film that those atoms include or replace, and no other change in the film's vibrations or edges. To see whether the glass itself had relaxed, each of r²SCAN's forms was undone and relaxed, which can miss a gain. A form one hop away wasn't, and may include one. It's the end of a hop that was recorded, and others may end lower. In, Ga and Zn count as bonded to O, F or N within 2.65, 2.35 and 2.5 Å, and to Cl within 0.35 more. Two anions are bonded within 2.1 Å, or 2.3 with Cl. A metal's count of O leaves out an added O₂. Its bond to O is broken or made if it passes that length by 0.15 Å on both sides. Coordinates are in Å from the middle of the defect's anions, or from the O that has most of a lone hole, as are a form's distances to the chosen site and to other forms. The film's change leaves out any atom that is added or taken out, with its bonds.", "film's_making": "The film is modelled by 8 cubic, periodic and stoichiometric cells of 168 atoms, with no surface and no hydrogen of their own. A learned potential cooled each from a melt, at 10 K/ps from 1,900 to 700 K, in a swollen box that it then released, which left it less dense, with wider voids. r²SCAN relaxed the cells to zero pressure, though a cube keeps a shear stress of about 1 GPa, and aged them: it put a vacancy (neutral, and +2) or a proton at each O, or a hydride beside each metal atom, relaxed, undid that and relaxed again, and kept any form that was over 0.04 eV lower with no O–O or metal–metal bond. A wider search can still find lower ones. A sputtered or ALD film isn't made so, and its structure may differ.", "known_errors": "At 30 sites of ten such defects in three compositions, r²SCAN's search was repeated with up to twice the starts and other random shakes. Of their 55 forms, 51 kept their energy within 0.05 eV. The other four differed by 0.3 to 0.5 eV (20 to 35% of r²SCAN's mean gap), two each way, so a search can miss a lower form. In cells four times as large, relaxed again in r²SCAN at the lower cutoff and with no new search, 55 formation energies moved by 0.13 eV, and 39 levels by 0.12 (root mean squares; both about 9% of that gap). Those of charged added O, of two holes and of two trapped electrons moved by up to 0.5. At the same structures, 16 r²SCAN levels differed in VASP by 0.04 eV, and 47 formation energies by 0.08 (root mean squares; 3 and 6% of that gap).", "lab_check": "No energy or level of this defect in an amorphous film was compared with a measurement, so those and their trends with composition are unchecked. In crystals, the enthalpies of making ZnF₂ and GaF₃ from their metals' oxides and F₂, with O₂ given off, were compared with measured ones, at 298 K and with r²SCAN's harmonic modes. HSE06's were 2.5% off (0.05 eV for each F; a root mean square), within our bar of 0.2 eV, r²SCAN's and DD-PBE0's 3%, and HISS's 6%. HSE06's gap of amorphous InGaZnO₄ is 21% under measured ones, and DD-PBE0's and HISS's are 8 to 9% over.", "cell": {"atoms": "In24 Ga24 Zn24 O96", "side_Å": 13.71, "film's_density_g/cm³": 4.75}, "site": "cell 4, site 97, an O that was chosen at random, apart from its cell's others", "cell's_gap_eV": {"r²SCAN": 1.08, "HSE06": 2.24, "DD-PBE0": 3.78, "HISS": 3.04, "HSE06, relaxed": 2.31}, "calculated_static_permittivity_in_the_correction": 8.0, "charges": [{"charge": "−1", "starting_structures": "45", "it_is": "a fluoride ion", "its_anions": [{"atom": "F", "its_metals_(and_how_many_O_each_has)": "In at 2.10 Å (4 O), In at 2.23 Å (4 O)", "Bader_charge_e": -0.78}], "from_the_chosen_site_Å": 2.23, "film's_change": {"furthest_move": "O by 1.21 Å", "move_over_0.5_Å": "1 O and 3 In", "bonds_broken": "3 In–O", "bonds_made": "1 In–O and 1 Zn–O"}, "atoms_within_3.5_Å_xyz": "F 0.00 0.00 0.00; In 1.28 -0.30 1.64; In -1.86 -0.95 0.79; O -0.68 -0.92 2.43; O -1.08 -2.71 -0.25; O -0.71 -0.87 -2.71; O 2.89 0.74 0.92; O -3.11 -0.21 -0.55; Ga -0.29 -2.49 -1.92; O 2.50 -0.28 -2.20; O 1.91 -2.33 1.58; In 0.94 0.45 -3.27", "its_own_atoms'_wavenumbers_cm⁻¹": [390, 295, 129], "formation_energy_eV": {"r²SCAN": -3.72, "HSE06": -3.87, "DD-PBE0": -4.59, "HISS": -4.44, "HSE06, relaxed": -3.92}, "of_which_the_images'_correction_in_r²SCAN_eV": 0.13, "to_add_for_a_free_energy_eV": {"against": "1 bar of F₂", "100 °C": 0.31}}], "notes": ["At charge −1, this is the form into which it settled while its hops were searched, 0.11 eV under the first search's lowest in r²SCAN.", "At charge −1, the film doesn't go back once the defect is undone, but in r²SCAN stays 0.17 eV over where it began."], "note_on_the_runs": "A run of rough relaxations has up to four, with the time of all and the steps of the longest.", "run_times": ["rough r²SCAN relaxations of a search, in our DFT code, 14 runs (168 to 169 atoms): 139 to 1,126 s each on 4 vCPUs (AMD EPYC, Intel Xeon).", "relaxations with a learned potential, and not DFT (169 atoms): 4 s on one shared H100.", "r²SCAN relaxation and single point, in our DFT code, 3 runs (168 to 169 atoms): 175 to 615 s each on 8 vCPUs (AMD EPYC, Intel Xeon).", "single points in HSE06, DD-PBE0, HISS, with the search for lower states, in our DFT code, 3 runs (168 to 169 atoms): 44 to 72 s each on one H100.", "HSE06 relaxation and single point, in our DFT code, 3 runs (168 to 169 atoms): 27 to 40 s each on one H100.", "r²SCAN force constants by finite differences, in our DFT code, 3 runs (168 to 169 atoms): 213 to 459 s each on 8 vCPUs (AMD EPYC, Intel Xeon).", "the molecule F₂ in each method, with its modes, in our DFT code (2 atoms): 210 s on 8 vCPUs (Intel Xeon).", "rough r²SCAN relaxations of a search, in our DFT code (168 atoms): 8 s on one H200.", "r²SCAN relaxation and single point, in our DFT code (168 atoms): 14 s on one H200.", "single points in r²SCAN, HSE06, DD-PBE0, HISS, with the search for lower states, in our DFT code (168 atoms): 135 s on one H200.", "single points in HSE06, with the search for lower states, in our DFT code (168 atoms): 42 s on one H200."]}